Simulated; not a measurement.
{"film": "amorphous In–Ga–Zn oxide (In:Ga:Zn = 1:1:2)", "defect": "one added H", "series": "Added H atoms in amorphous In–Ga–Zn oxide (In:Ga:Zn = 1:1:2), from site to site", "method": "Plane-wave PAW DFT in our DFT code, at the one k-point (¼, ¼, ¼) and at the film's own fixed lattice. r²SCAN found the structures, with the middle of a smooth cutoff at 330 eV in the searches and then at 540 eV. HSE06, DD-PBE0 and HISS are single points at those structures, at 510 eV. DD-PBE0 has 1/ε∞ = 0.28 of exact exchange, by the film's calculated ε∞, and HISS is a double range-separated hybrid. An even number of electrons was relaxed without spin, and then tested for a lower magnetic state in r²SCAN, but in the hybrids only at saddles with a narrow gap. \"HSE06, relaxed\" is no single point, but has each structure converged again in HSE06. At each charge DFT relaxed starting structures about the site, and for a full shell that stayed there a learned potential proposed more. The lowest form at the site was taken, which needn't be the lowest in the cell. Where hops were searched, it then settled, step by step, into any lower minimum that it reaches with its electrons kept, either over less than 0.2 eV or, if that minimum is no hop away, by a way no higher than its lowest hop. Values are for the settled form unless they say otherwise. H was searched throughout one sphere, of radius 3.5 Å about an O, so its forms lie at different places. At +1 it's a hydroxyl. At −1 it was searched as H⁻ on metal, and separately as a hydroxyl beside two electrons that metals trap within 4.2 Å of the H, and a level takes the lower of those in each method unless it says otherwise. That second search mostly began by drawing two metals together as the O between them made way. It had no learned potential, hops or settling, so how fast its form arises is unknown, and charge 0 wasn't started from it. A formation energy has the Fermi level at the conduction edge, counts O from ½O₂ and H from ½H₂ at rest, and has Kumagai and Oba's correction for a charge's images. A level (q/q′) is the Fermi level at which those charges tie. Levels are counted from the same method's conduction edge in the perfect cell, with its atoms at rest, so a negative one is in the gap and a positive one in the band. That edge is at Γ, from a 2×2×2 mesh. Electrons that spread over more than a quarter of the atoms are the band's, and give no value. Atoms' shares and charges, lengths and harmonic wavenumbers are r²SCAN's. A free energy adds the ideal gas and three modes for each atom that comes or goes, and no other change in the film's vibrations or edges. To see whether the glass itself had relaxed, each full shell's form was undone, with any missing O put back in the best of up to 25 holes. A form one hop away wasn't, and may include such a gain. It's the end of one of the lowest few hops, and others may end lower. In, Ga and Zn count as bonded to O within 2.65, 2.35 and 2.5 Å, and to H within 2.45, 2.2 and 2.25. A bond to O is broken or made if it passes that by 0.15 Å on both sides. Coordinates are in Å from the O, the vacant site, the H or the middle of two H.", "film's_making": "The film is modelled by 8 cubic, periodic and stoichiometric cells of 162 atoms, with no surface and no hydrogen of their own. A learned potential cooled each from a melt, at 30 K/ps from 1,900 to 700 K, at no pressure. Most compositions were cooled more slowly, but those like this one then tend to crystallise. r²SCAN relaxed the cells to zero pressure, though a cube keeps a shear stress of about 1 GPa, and aged them: it put a vacancy (neutral, and +2) or a proton at each O, or a hydride beside each metal atom, relaxed, undid that and relaxed again, and kept any form that was over 0.04 eV lower with no O–O or metal–metal bond. A wider search can still find lower ones. A sputtered or ALD film isn't made so, and its structure may differ.", "known_errors": "At 34 sites r²SCAN's search was repeated with twice the effort and another seed. Of their 60 forms, 49 kept their energy within 0.05 eV. Seven came out lower, by up to 0.4 eV (about 30% of r²SCAN's gap), and four higher, by up to 0.75. Forms in five compositions were relaxed again in cells eight times as large, in r²SCAN at the lower cutoff and with no new search. Some bare vacancies then gave their electrons to the band, and fell by 0.4 to 1.5 eV (30% of r²SCAN's gap or more), so the small cell can hold forms that a film wouldn't. They were all three neutral ones whose filled level lay within 0.3 eV of the conduction edge, three of 13 from there to 0.7, and seven of nine at +1 within 0.6, but none of 13 deeper forms. With electrons kept at the defect, 39 levels moved by 0.05 eV (root mean square; 4% of that gap), and 81 formation energies by 0.06, but 20 others, in which more than five atoms move over 0.5 Å, by 0.18 (15%). At the same structures, 16 r²SCAN levels differed in VASP by 0.04 eV, and 40 formation energies by 0.07 (root mean squares; 3 and 5% of the gap). From each method's conduction edge, 29 levels lay on average 0.57 eV higher in r²SCAN than in the RPA with G₀W₀'s edge, and 0.40 higher in HSE06 (19 and 14% of G₀W₀'s gap). DD-PBE0's and HISS's differed from the RPA's by 2 and 5% of it (root mean squares), though their gaps are 17% wider. Those tests were made before the hydroxyl was searched at −1. With about twice the starts its energy stayed within 0.05 eV at 17 of 24 sites, fell at six, by up to 0.3 eV (about 25% of r²SCAN's gap), and rose at one, by 0.4. A site then also starts from the whole cell's other minima, which lowered about one in eight, by a median of 0.3 eV and up to 1.2. Others may be missed by as much. In cells eight times as large, 20 forms with two electrons trapped beside one H were relaxed again too. Five of the nine whose filled level lay over r²SCAN's conduction edge or within 0.3 eV of it gave them to the band, but none of 11 deeper ones. With their electrons kept, their levels moved by 0.05 eV (root mean square; 3% of r²SCAN's gap). With the hydroxyl, 13 r²SCAN levels differed in VASP by 0.02 eV (2% of the gap), and 11 lay on average 0.57 eV over the RPA's, HSE06's 0.36 over, DD-PBE0's 0.04 under and HISS's 0.06 over (19, 12, 1 and 2% of G₀W₀'s gap). The correction for images puts its whole charge at the H, which by a model of two point charges lowers its level by about 0.02 eV.", "lab_check": "We found no measured thermodynamic level or formation energy of this defect in an amorphous film, so those and their trends with composition are unchecked. r²SCAN and HSE06 make H a shallow donor in crystalline ZnO, In₂O₃ and β-Ga₂O₃, as H or muonium is observed to be, while DD-PBE0 and HISS put its (+1/−1) level 0.3 eV under β-Ga₂O₃'s conduction edge. In dense amorphous InGaZnO₄ each method makes the lowest H⁺ stabler than the lowest H⁻ up to the conduction edge, in all eight cells, and in HSE06 no neutral atom was stable at any of 58 sites, as measured carriers and muons imply. A hydroxyl beside two trapped electrons, which was searched after that check, is stabler than the cell's lowest H⁺ at the edge in one of them in DD-PBE0 and HISS, and in none in r²SCAN or HSE06. With no bar set, H⁻'s filled level there (at the 50 or so sites where it stood out from the valence band) was on average 27% shallower in HSE06 than a measured state that grows with H but may be OH's, and 3 to 6% deeper in HISS and DD-PBE0. Five of hydrogen's harmonic wavenumbers in crystalline ZnO and In₂O₃ were 5.3% from measured ones in r²SCAN (root mean square, with the stretches' anharmonicity taken out), which just misses our bar of 5%. HSE06's gap of amorphous InGaZnO₄ is 21% under measured ones, and DD-PBE0's and HISS's are 8 to 9% over.", "cell": {"atoms": "In18 Ga18 Zn36 O90", "side_Å": 12.73, "film's_density_g/cm³": 5.67}, "site": "cell 8, site 79, an O that was chosen at random, apart from its cell's others", "cell's_gap_eV": {"r²SCAN": 1.32, "HSE06": 2.43, "DD-PBE0": 3.41, "HISS": 3.34, "HSE06, relaxed": 2.46}, "calculated_static_permittivity_in_the_correction": 11.5, "charges": [{"charge": "+1", "starting_structures": "51, of which 9 went to another place or bonding", "hydrogen_is": "a hydroxyl", "hydrogen": [{"nearest_O_Å": 0.979, "next_O_Å": 2.0, "between_those_O_Å": 2.9, "nearest_O's_metals": "Ga at 2.07 Å (5 O), In at 2.12 Å (4 O)", "Bader_charge_e": 0.59}], "from_the_chosen_site_Å": 2.58, "film's_change": {"furthest_move": "Zn by 0.83 Å", "move_over_0.5_Å": "1 Zn", "bonds_broken": "1 Zn–O", "bonds_made": "1 Zn–O"}, "atoms_within_3.5_Å_xyz": "H 0.00 0.00 0.00; O -0.96 0.19 0.06; O 1.89 0.57 -0.30; Ga -1.30 1.00 1.94; O 1.46 -1.92 0.99; In -2.07 -1.61 -0.05; In 1.10 2.44 -0.20; O 0.08 2.22 1.73; O -1.12 -0.86 2.48; Ga 2.73 -0.56 0.87; Zn 2.11 -0.23 -2.10; O 0.58 0.50 -2.94; Zn -1.18 -0.12 -2.90; Ga 1.02 -3.03 -0.46; O -0.83 -3.21 -0.72; Zn 0.44 -2.15 2.69; O -0.61 3.31 -0.92", "H's_wavenumbers_cm⁻¹": [3482, 1036, 708], "formation_energy_eV": {"r²SCAN": -0.78, "HSE06": -0.58, "DD-PBE0": -0.18, "HISS": -0.27, "HSE06, relaxed": -0.55}, "of_which_the_images'_correction_in_r²SCAN_eV": 0.12, "to_add_for_a_free_energy_eV": {"for its H, against 0.05 bar of H₂": {"100 °C": 0.44}}}, {"charge": "0", "searched_without": "any start from the hydroxyl beside trapped electrons, which with one electron may be a form too, and the lowest", "starting_structures": "2, of which 1 trapped their charge elsewhere in the film and 1 gave electrons to the conduction band", "no_form": "r²SCAN found none here, and the hybrids weren't tried."}, {"charge": "−1", "searched_as": "H⁻ on metal", "starting_structures": "45, of which 6 gave electrons to the conduction band and 7 went to another place or bonding", "hydrogen_is": "H on metal", "hydrogen": [{"nearest_O_Å": 2.395, "its_metals": "Ga at 1.64 Å (4 O), In at 2.21 Å (4 O)", "Bader_charge_e": -0.46}], "from_the_chosen_site_Å": 2.48, "film's_change": {"furthest_move": "Ga by 1.01 Å", "move_over_0.5_Å": "1 Ga, 1 Zn and 6 O", "bonds_broken": "1 Ga–O and 6 Zn–O", "bonds_made": "1 In–O, 1 Ga–O and 3 Zn–O"}, "atoms_within_3.5_Å_xyz": "H 0.00 0.00 0.00; Ga 0.53 -1.51 -0.39; In -2.01 -0.10 0.91; O -1.30 -1.99 0.29; O 2.23 -0.60 -0.99; Zn -1.19 1.29 -1.88; O -1.45 1.89 1.19; Zn 2.12 1.34 -1.08; O 0.52 2.06 -1.82; O 2.07 2.00 0.76; O -2.81 0.42 -1.00; O 0.33 -2.24 -2.16; O 1.41 -2.81 0.60; O 1.97 -0.54 2.69", "H's_wavenumbers_cm⁻¹": [1577, 1039, 467], "highest_filled_Kohn–Sham_level_with_over_8%_on_H,_where_near_or_over_the_valence_edge_eV": {"HISS": -3.17}, "formation_energy_eV": {"r²SCAN": 1.07, "HSE06": 0.98, "DD-PBE0": 0.57, "HISS": 0.68, "HSE06, relaxed": 0.95}, "of_which_the_images'_correction_in_r²SCAN_eV": 0.09}, {"charge": "−1", "searched_as": "a hydroxyl beside two trapped electrons", "starting_structures": "91, of which 26 gave electrons to the conduction band and 15 went to another place or bonding", "hydrogen_is": "a hydroxyl", "hydrogen": [{"nearest_O_Å": 0.973, "next_O_Å": 1.82, "between_those_O_Å": 2.71, "nearest_O's_metals": "Zn at 2.04 Å (5 O), Ga at 2.10 Å (5 O), Zn at 2.15 Å (5 O)", "Bader_charge_e": 0.59}], "trapped_electrons": {"of_the_highest_filled_level": "Ga with 3 O has 22% (and gains 0.64 e), In with 4 O has 15% (and gains 0.48 e)", "closest_of_those_metals": "Ga–In at 2.58 Å, against 3.12 in the perfect film"}, "from_the_chosen_site_Å": 2.35, "film's_change": {"furthest_move": "O by 2.26 Å", "move_over_0.5_Å": "2 O", "bonds_broken": "1 In–O and 1 Ga–O", "bonds_made": "1 Ga–O"}, "atoms_within_3.5_Å_xyz": "H 0.00 0.00 0.00; O 0.39 -0.11 -0.89; O -1.23 0.79 1.10; Zn -2.49 0.29 -0.29; Ga -0.10 1.64 -1.94; O -0.74 -2.46 0.27; Zn 0.02 -2.13 -1.49; Ga -0.35 2.45 1.04; Zn 2.34 -0.20 -1.48; Ga -0.37 0.32 2.77; O 0.49 2.76 -0.53; O -1.80 0.74 -2.08; Ga 0.78 -2.54 1.36; O 0.85 1.72 2.33; O 0.53 -1.29 2.84; O 3.26 0.61 -0.01; Zn 2.57 1.58 1.46; O 1.52 1.22 -2.80", "H's_wavenumbers_cm⁻¹": [3526, 904, 794], "trapped_electrons'_Kohn–Sham_level_eV": {"r²SCAN": -0.41, "HSE06": -1.06, "DD-PBE0": -1.95, "HISS": -1.62, "HSE06, relaxed": -1.11}, "formation_energy_eV": {"r²SCAN": 0.98, "HSE06": 0.82, "DD-PBE0": 0.43, "HISS": 0.65, "HSE06, relaxed": 0.79}, "of_which_the_images'_correction_in_r²SCAN_eV": 0.1, "to_add_for_a_free_energy_eV": {"for its H, against 0.05 bar of H₂": {"100 °C": 0.44}}, "relaxed_at_+1,_in_r²SCAN_at_the_lower_cutoff": {"over_the_form_given_at_+1_eV": 0.1, "film's_furthest_atom_from_its_first_place_Å": 0.35}}], "level_(+1/−1)_from_the_conduction_edge_eV": {"r²SCAN": 0.88, "HSE06": 0.7, "DD-PBE0": 0.31, "HISS": 0.46, "HSE06, relaxed": 0.67}, "that_level_with_each_form_at_−1_eV": {"searched as H⁻ on metal": {"r²SCAN": 0.93, "HSE06": 0.78, "DD-PBE0": 0.37, "HISS": 0.48, "HSE06, relaxed": 0.75}, "searched as a hydroxyl beside two trapped electrons": {"r²SCAN": 0.88, "HSE06": 0.7, "DD-PBE0": 0.31, "HISS": 0.46, "HSE06, relaxed": 0.67}}, "stable_charge_at_the_conduction_edge,_before_any_hop": {"r²SCAN": "+1", "HSE06": "+1", "DD-PBE0": "+1", "HISS": "+1", "HSE06, relaxed": "+1"}, "those_methods_agree_on_it": true, "notes": ["In the first form at −1, the film doesn't go back once the defect is undone, but in r²SCAN stays 0.39 eV over where it began.", "In the second form at −1, the film doesn't go back once the defect is undone, but in r²SCAN stays 2.57 eV over where it began."], "note_on_the_runs": "A run of rough relaxations has up to four, with the time of all and the steps of the longest.", "run_times": ["rough r²SCAN relaxations of a search, in our DFT code, 31 runs (162 to 163 atoms): 45 to 513 s each on 8 vCPUs (AMD EPYC, Intel Xeon).", "relaxations with a learned potential, and not DFT, 2 runs (163 atoms): 6 s each on one shared H100.", "r²SCAN relaxation and single point, in our DFT code, 6 runs (162 to 163 atoms): 159 to 287 s each on 8 vCPUs (AMD EPYC).", "single points in HSE06, DD-PBE0, HISS, with the search for lower states, in our DFT code, 3 runs (162 to 163 atoms): 41 to 53 s each on one H200.", "HSE06 relaxation and single point, in our DFT code, 3 runs (162 to 163 atoms): 23 to 31 s each on one H200.", "r²SCAN force constants by finite differences, in our DFT code, 3 runs (163 atoms): 277 to 602 s each on 8 vCPUs (AMD EPYC, Intel Xeon).", "the molecule H₂ in each method, in our DFT code (2 atoms): 43 s on one H200.", "rough r²SCAN relaxations of a search, in our DFT code, 25 runs (162 to 163 atoms): 144 to 3,279 s each on 4 vCPUs (AMD EPYC, Intel Xeon).", "single points in HSE06, DD-PBE0, HISS, with the search for lower states, in our DFT code (163 atoms): 50 s on one H100.", "HSE06 relaxation and single point, in our DFT code (163 atoms): 27 s on one H100.", "single points in r²SCAN, HSE06, DD-PBE0, HISS, with the search for lower states, in our DFT code (162 atoms): 154 s on one H200.", "single points in HSE06, with the search for lower states, in our DFT code (162 atoms): 38 s on one H200."]}